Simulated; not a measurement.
{"formula": "Ca2PtZn7", "space_group": "P-4m2", "property": "plasma frequency and Fermi velocity", "method": {"name": "r²SCAN", "program": "The DFT code and BoltzTraP2 26.3.1", "known_error": "In our tests on 28 metals, its plasma frequencies missed the measured ones by 13% in the median and were mostly too high, most of all in the magnets Fe and FeSn, at 1.7 and 2.6 times the measured."}, "notes": ["BoltzTraP2 interpolated the bands from 1836 irreducible k-points. The sums over the Fermi surface are at 300 K, without spin–orbit coupling. The plasma frequency is Drude's, unscreened. All electrons are taken to have one mean free path λ, which isn't calculated. Correlations that make electrons heavier are left out."], "structure": {"cell": {"a": 4.071, "c": 11.041}, "sites": [["Ca", "2g", 0, 0.5, 0.2493], ["Pt", "1a", 0, 0, 0], ["Zn", "1b", 0.5, 0.5, 0], ["Zn", "1c", 0.5, 0.5, 0.5], ["Zn", "1d", 0, 0, 0.5], ["Zn", "2g", 0, 0.5, 0.6386], ["Zn", "2g", 0, 0.5, 0.8628]], "relaxed_in": "r²SCAN", "starting_structure": "a calculated one from the Alexandria database"}, "values": {"plasma_frequency_eV": 5.72, "rms_fermi_velocity_1e5_m_per_s": 7.42, "resistivity_times_mean_free_path_1e-16_ohm_m2": 12.0, "lowest_plasma_frequency_eV": 3.64, "highest_plasma_frequency_eV": 6.52, "resistivity_times_mean_free_path_along_best_axis_1e-16_ohm_m2": 9.4, "resistivity_times_mean_free_path_along_worst_axis_1e-16_ohm_m2": 27.0}, "ground_state": {"method": "r²SCAN", "program": "dft", "energy_above_hull_meV_per_atom": 63, "magnetic_order": "none"}, "notes_on_the_results": {"notes": ["The plasma frequency is 6.52 eV in the ab plane and 3.64 along c, with a root mean square of 5.72. On their own k-mesh, these sums have 0.42 states per eV and atom at the Fermi level.", "The resistivity times λ is 9.40 × 10⁻¹⁶ Ω m² in the ab plane and 27.0 along c, with a harmonic mean of 12.0."]}, "run_times": {"this_property": ["r²SCAN single point with band energies (10 atoms, 256 k-points, bands at 50 k-points): 24 s on 4 vCPUs (AMD EPYC).", "r²SCAN single point with band energies, 8 runs (10 atoms, 256 k-points): from 14 s (bands at 126 k-points) to 63 s (bands at 1,836 k-points) on 16 vCPUs (AMD EPYC), summing to 3.8 min.", "BoltzTraP2, band interpolation and Boltzmann transport, 5 runs (10 atoms, 10 bands): from 7 s (50 irreducible k-points) to 32 s (1,836 irreducible k-points) on 4 vCPUs (AMD EPYC), summing to 74 s.", "Together these used 67 vCPU-minutes."]}}